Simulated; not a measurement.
{"material": "amorphous AlN on Si", "family": "amorphous insulators on silicon, germanium and other cubic channels", "design": {"channel": "Si", "host": "Al", "guest": null, "share": 0.2, "nitrogen": 1}, "what": "band alignment of amorphous AlN and Si(001), as the mean of 10 stacks", "method": "A stack is periodic, with two abrupt interfaces on Si(001), and has no native oxide, interlayer or hydrogen. No fixed charge is added. The insulator has just enough extra anions to take the electrons of the faces' cut bonds. The insulator was melted and quenched between the faces by the learned potential PET-MAD, with every mass set to 25 u, under restraints that keep the channel whole, its back bonds free of anions, the anions apart and the film unpolarised. Then r²SCAN relaxed it for up to about eight steps at one k-point, with the channel's inner planes held, and lined up the two sides by the potentials at their atoms. The insulator's edges are medians over 6 cells of the glass alone, which PET-MAD quenched and r²SCAN relaxed. They are from PBE0 with 1/ε∞ of exact exchange, in one snapshot of PET-MAD's zero-point and 300 K vibrations. The channel's edges are HSE06's at r²SCAN's lattice, with the valence edge raised as spin–orbit coupling raises r²SCAN's. The code is our DFT code, but for the channel's lattice and spin–orbit shift and the glass's ε∞, which are VASP's. VASP is version 6.6.1, in our patched build r9 for the channel, and our patched build r10 for the permittivity. Stacks and cells of the glass are tested by their structures, with limits of our own, and those that fail are left out of the means. A stack fails if no chain of bonds leads through its insulator, if it holds a molecule of N₂, or if it partly crystallised. A cell of the glass fails for either of the last two reasons, and also counts as partly crystallised if neighbouring cations' bond-order vectors q₆ overlap by over 0.5 on average. One with a bond between two anions is also run in r²SCAN on 2×2×2 k-points, and fails unless it has a gap of at least 0.5 eV there. Any that fail several tests are counted under only one. The method's own check against measurements was made without these tests. PET-MAD gives forces in two ways, as the gradient of its energy and by a quicker direct prediction, which needn't agree with it. The glass alone was quenched with the gradient. The stacks, and the glasses in the method's own check against measurements, were quenched with the direct forces. On average, the middles of the stacks' films are 95% as dense as the glass. In 5 of the 10 stacks that count, the potential bends inside the channel as if that had lost electrons to the film. The optical permittivity is from r²SCAN in VASP.", "check_against_measurements": {"summary": "This method failed its check, against internal photoemission from one group on 12 channels and photoemission from seven groups on silicon. Between channels, a change in the insulator's conduction edge over the channel's valence edge was 0.68 eV off (root mean square), where 0.5 was allowed and predicting no change gives 0.70. A change of insulator was 0.69 eV off for electrons, against 0.64, and 0.87 for holes, against 0.92. Without silica, both were about twice as far off as predicting no change. Against internal photoemission, the conduction edges of insulators other than silica lay 0.5 eV too low on silicon, on average, and 0.5 eV too high on germanium. Barriers for holes were 0.7 eV too high on average, and Al₂O₃'s and HfO₂'s on silicon 0.9 to 2.3 eV too high. Nine of the alloy channels weren't compared, SiGe among them. The channel's gap, which the barrier for electrons subtracts, is unchecked, as are the density, the permittivity and the bonds.", "properties": {}}, "caveats": ["The potential feels no long-range field, and it sets where the ions near the interface end up, and so the interface's dipole. Melting eight pairs again in r²SCAN moved their mean barriers by up to 0.7 eV, and the standard errors leave that out.", "A stack has a gap if r²SCAN gives it over 0.3 eV at its one k-point. The others are averaged in, and the mean is unsound if they are the majority.", "By our own rule, a cell is partly crystallised if its cations' strongest Bragg peak is over half a perfect crystal's. Glassy ones have 0.15 to 0.4 of it, and some lie between.", "The hybrid's gaps of these glasses can miss those of real films by about 2 eV either way. Silica's is 9.9 eV against a measured 8.9 (Afanas'ev and Stesmans, 2000)."], "percent_of_stacks_with_a_gap": 50.0, "channel_gap_ev": 1.117, "values": {"electron_barrier_ev": null, "hole_barrier_ev": null, "insulator_gap_ev": 3.704, "density_g_cm3": 2.978, "optical_permittivity": 4.407}, "standard_errors_of_sampling": {"electron_barrier_ev": null, "hole_barrier_ev": null, "insulator_gap_ev": 0.093, "density_g_cm3": 0.036, "optical_permittivity": 0.029}, "standard_deviation_between_stacks_ev": null, "with_the_glass_edges_from": {"r2scan": {"electron_barrier_ev": null, "hole_barrier_ev": null}, "hse06": {"electron_barrier_ev": null, "hole_barrier_ev": null}, "dielectric_dependent_pbe0_at_rest": {"electron_barrier_ev": null, "hole_barrier_ev": null}}, "tests_of_the_structures": {"stacks": {"calculated": 10, "passed": 10}, "cells_of_the_glass": {"calculated": 6, "passed": 6}}, "definitions": "The barrier for holes is the channel's valence edge less the insulator's, and that for electrons is the insulator's conduction edge less the channel's. By our own rule, the glass's valence edge passes over one filled level for every 20 anions, which in oxides usually puts it 0.2 to 0.7 eV under the highest, and with nitrogen can put it further. Its conduction edge passes over up to as many empty levels that are spread over fewer than ten atoms.", "notes_on_the_results": {"why_null": "On silicon, melts by this potential put the conduction edges of Al₂O₃, AlN and ZrO₂ 0.9 to 1.7 eV below those from internal photoemission, so such melts' barriers are left null where the cations are mostly Al or mostly Zr. Values of standard_deviation_between_stacks_ev that aren't known to be sound are left out."}, "run_times": ["r²SCAN and HSE06 on the channel's crystal in our DFT code (8 atoms): 26 s on 16 vCPUs (Intel Xeon).", "melt and quench of the insulator on the channel with PET-MAD, 10 runs (265 atoms): 791 to 3,339 s each on 16 vCPUs (AMD EPYC, Intel Xeon).", "r²SCAN relaxation of the stack in our DFT code, 10 runs (265 atoms): 75 to 267 s each on 16 vCPUs (AMD EPYC, Intel Xeon).", "melt, quench and vibrations of the glass with PET-MAD, on its energy's gradient, 6 runs (142 atoms): 4,654 to 4,740 s each on 4 vCPUs (AMD EPYC).", "r²SCAN relaxation of the glass in our DFT code, 6 runs (142 atoms): 60 to 143 s each on 16 vCPUs (AMD EPYC, Intel Xeon).", "levels of the glass in our DFT code, once with HSE06 and twice with dielectric-dependent PBE0, 6 runs (142 atoms): 159 to 272 s each on 16 vCPUs (AMD EPYC, Intel Xeon)."]}